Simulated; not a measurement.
{"title": "HCl breaking the last Si–Si back bond of (*Si)SiI₃, on Si(111), with one H on each top Si atom", "sort": "cleavage of the last back bond", "process": "chemical etching, by neutral molecules or atoms in a vacuum, with no ions, light or solvent", "equation": "(*Si)SiI₃ + HCl(g) → *SiH + SiI₃Cl(g)", "notation": "A star marks an atom that is bound to the rest of the solid, a dot a dangling bond, and (g) one molecule or atom in the gas.", "surface": "Si(111), with one H on each top Si atom. In place of one H, a further Si atom with I, I and I was bound to the surface.", "molecules": ["HCl, hydrogen chloride"], "series": [{"series": "A molecule breaks one of a surface atom's bonds (the proton's relay: none; the surface: Si(111), with one H on each top Si atom; the site: 1; the bond: to *Si (a back bond); the atom's end groups: I₃; the atom's bonds to the solid: 1; the added atom: Si)", "what_changes": "the etchant", "here": "HCl"}, {"series": "A molecule breaks one of a surface atom's bonds (the etchant: HCl; the proton's relay: none; the surface: Si(111), with one H on each top Si atom; the site: 1; the bond: to *Si (a back bond); the atom's bonds to the solid: 1; the added atom: Si)", "what_changes": "the atom's end groups", "here": "I₃"}], "method": {"slab": "The slab was cut from the bulk crystal, with 3 bilayers and an H-capped back. The lowest bilayer and its H are held. For this record DFT relaxed all but the 27 held atoms of the slab's 75 (Si₅₅H₁₇I₃), in a periodic cell of 11.53 by 11.53 Å at 120° (1.15 nm²) that is 27.5 Å high. The cell's sides and the held atoms' places were set beforehand, with our DFT code, another plane-wave PAW code.", "dft": "Plane-wave PAW DFT in VASP 6.6.1, with a cutoff of 500 eV, a 2×2 mesh of k-points shifted from Γ by 0.5 and 0.5 of a step, Gaussian smearing of 0.01 eV and a dipole correction. Each gas is one molecule in a box, at the same cutoff. The PAW datasets are VASP's Cl_h, H_GW, I and Si, whose projectors are applied in real space on slabs. Structures were converged on r²SCAN+rVV10's own forces, to 0.03 eV/Å unless a doubt says otherwise, by our optimiser, in which a learned potential only chooses the next point. Each energy is then a single point from a fresh start, with its total moment held at a whole number. Where a closed shell on a slab had orbitals that polarise easily, or a narrow gap, a start with opposed moments was tried too, and a triplet if that won, if the gap was narrow or, in r²SCAN+rVV10, if one atom had filled and empty levels close together. A molecule with a small gap was tried at other total moments. Other methods began from r²SCAN+rVV10's moments, and on a slab kept an open shell's total. The lowest state is given, and that search can miss a lower one. The values in HSE06-D3(BJ), rev-vdW-DF2 and RPBE are such single points on r²SCAN+rVV10's structures, and not those methods' own minima or saddles. RPBE has no dispersion term, so can put a state that dispersion binds, as it does a large adsorbed molecule, far too high. Short launches in RPBE start each run, seed its spins, and print the charges of r²SCAN+rVV10's orbitals, which they then hold still. Their energies and forces, of which VASP can warn, aren't used. HSE06's exact exchange is on VASP's coarser grid (PRECFOCK = Fast), which by an estimate puts about 1% of such cases off by 0.02 to 0.05 eV, or over 10% of a small value.", "search": "Paths were searched with the potential PET-MAD (PET-MAD-S 1.6, learned from r²SCAN without spin), with D3(BJ) added. From 1 choice of reacting atoms it relaxed 97 poses with the bonds half made, tried to climb from 3 of them to saddles, and drove the bonds from 10 other starts, and found 3 paths, repeats included. 3 of the lowest paths were then tried in DFT. The record gives one that runs downhill from the gas if there is one, and otherwise the lowest, preferring those without side reactions. Each saddle has a negative curvature in DFT, and was followed down on both sides. A lower path, or another reaction altogether, may exist. Any barrier between the gas and the path's start wasn't searched for in DFT. Beside those counts, a second search from 23 new starts, with another learned potential, offered DFT two further paths. The lowest product was also sought by a second search, from new starts.", "clusters": "A value “on a cluster” is the slab's in HSE06-D3(BJ), plus the named method's less HSE06-D3(BJ)'s on H10ClI3Si5, which is cut from each structure around the reacting atoms, with H on its 9 cut bonds. A gas is its own cluster. Those runs are PySCF's, all-electron and scalar-relativistic (X2C), with density fitting and no counterpoise correction. The functionals are in x2c-TZVPPall with added diffuse functions, and the VV10 and rVV10 terms are evaluated on densities that were converged without them. Whatever the cluster leaves out, such as most of a molecule's binding by dispersion, stays the hybrid's. As a test of the cut, the change from r²SCAN+rVV10 to HSE06-D3(BJ) in the barrier differs by 0.04 eV between cluster and slab, or 2% of that value. In six steps of deposition, ωB97M-V's values on a cluster lay a mean 0.07 eV (6%) from its values on the whole slab in our DFT code, mostly binding more, and 0.19 eV (25%) for one adsorption.", "zero_point_terms": "They are harmonic, from the vibrations of 10 atoms at and around the reacting bonds, with all the others held. DFT's are from central differences of 0.03 Å, which soften the turning of an X–H, so that a free H₂'s or HF's reads up to about 200i cm⁻¹. "}, "known_errors": ["Where 17 saddles from the same search were set against experiments, mostly for small molecules on silicon and metals, r²SCAN+rVV10's energy from the gas was off by 0.38 eV on average (70% of their mean size), and too low in 16. Against seven measured activation energies of eliminations from silanes, halodisilanes and germanes in the gas, r²SCAN+rVV10 with zero-point terms was off by 0.18 eV on average (8%), and missed our mark on the changes between like reactions (0.28 eV off, or about 100% of their mean size). On those molecules ωB97M-V (7%) and CCSD(T) (5%) met our marks. The highest step of one atom's removal didn't predict the measured activation energies of eight whole etches of Si and SiO₂, and missed our mark. Three of those, all by halogens or their atoms, had a stage for which no path to a stable product was found, and the other five were off by 0.8 eV on average (about 80%). These checks, and any counts of repeated searches, are from calculations in our DFT code, another code. The quickest 26 of 28 steps that were searched afresh in both codes had the same sort of outcome, though in one a search found only a part of the path. Their r²SCAN+rVV10 barriers and other energies differed by a mean 0.018 eV (under 2%), and by at most 0.05 eV but for two reaction energies (0.13 and 0.28 eV), whose searches probably found different products. The other 2 weren't compared.", "In a random 44 steps with a whole barrier, a harder search from another seed moved that by a mean 0.04 eV (3%), and lowered no highest saddle by over 0.05 eV, but in two it found only a barrier 0.3 or 0.5 eV (5 or 48%) higher. Of eight with a partial or stray path, it lowered one by 1.05 eV (75% of those barriers' mean). Of 11 with no barrier, it gave a saddle in one. ", "Energies are electronic ones, extrapolated to no smearing, with no zero-point, thermal or entropy terms and no spin–orbit coupling. They hold for this slab and coverage, and the slab's size wasn't varied for this case."], "doubts": ["Some of these results are doubtful; see the notes after them."], "reacting_bonds": {"mechanism_searched": "The reacting Si atom gains Cl, and the Si atom from which it parts gains H.", "site_and_mechanism": "directly", "bonds_to_form": ["Si72–Cl76", "Si46–H77"], "bonds_to_break": ["Cl76–H77", "Si72–Si46"]}, "outcome": "One saddle was found on the path.", "values": [{"quantity": "barrier", "definition": "The energy of the saddle less that of the path's start.", "eV": {"r²SCAN+rVV10": 2.33, "HSE06-D3(BJ)": 2.5, "rev-vdW-DF2": 2.16, "RPBE": 2.32, "ωB97M-V on a cluster": 2.64}, "agreement": "The slab's 3 methods with dispersion span 0.34 eV, or 15% of r²SCAN+rVV10's value.", "zero_point_term_to_add_eV": {"r²SCAN+rVV10": -0.08}}, {"quantity": "saddle's energy from the gas", "definition": "The energy of the saddle less that of the reactants apart. It's negative where the saddle lies below the gas's level.", "eV": {"r²SCAN+rVV10": 2.1, "HSE06-D3(BJ)": 2.23, "rev-vdW-DF2": 1.92, "RPBE": 2.37, "ωB97M-V on a cluster": 2.42}, "agreement": "The slab's 3 methods with dispersion agree on the sign, and span 0.31 eV, or 15% of r²SCAN+rVV10's value. RPBE, without dispersion, has the same sign as r²SCAN+rVV10.", "zero_point_term_to_add_eV": {"r²SCAN+rVV10": -0.05}}, {"quantity": "reverse barrier", "definition": "The energy of the saddle less that of the path's end.", "eV": {"r²SCAN+rVV10": 2.91, "HSE06-D3(BJ)": 2.77, "rev-vdW-DF2": 2.6, "RPBE": 3.35, "ωB97M-V on a cluster": 3.14}, "agreement": "The slab's 3 methods with dispersion span 0.31 eV, or 11% of r²SCAN+rVV10's value.", "zero_point_term_to_add_eV": {"r²SCAN+rVV10": -0.11}}, {"quantity": "largest rise", "definition": "Each method's own largest rise from one state to a later one, between the reactants and the products, among the states that it calculated. In r²SCAN+rVV10 it's from the path's start to the saddle.", "eV": {"r²SCAN+rVV10": 2.33, "HSE06-D3(BJ)": 2.5, "rev-vdW-DF2": 2.16, "RPBE": 2.37, "ωB97M-V on a cluster": 2.64}, "agreement": "The slab's 3 methods with dispersion span 0.34 eV, or 15% of r²SCAN+rVV10's value.", "zero_point_term_to_add_eV": {"r²SCAN+rVV10": -0.08}}, {"quantity": "adsorption energy", "definition": "The energy of the path's start less that of the reactants apart. It's negative where the gas binds, before it reacts. Only places near the reacting sites were searched.", "eV": {"r²SCAN+rVV10": -0.23, "HSE06-D3(BJ)": -0.27, "rev-vdW-DF2": -0.24, "RPBE": 0.05, "ωB97M-V on a cluster": -0.23}, "agreement": "The slab's 3 methods with dispersion agree on the sign, and span 0.04 eV, or 17% of r²SCAN+rVV10's value. RPBE, without dispersion, has the opposite sign to r²SCAN+rVV10.", "zero_point_term_to_add_eV": {"r²SCAN+rVV10": 0.03}}, {"quantity": "reaction energy", "definition": "The energy of the products apart less that of the reactants apart. It's negative where the step releases energy. The surface after was relaxed from this path's end, and may not be in its lowest form.", "eV": {"r²SCAN+rVV10": -0.46, "HSE06-D3(BJ)": 0.05, "rev-vdW-DF2": -0.26, "RPBE": -1.16, "ωB97M-V on a cluster": -0.19}, "agreement": "The slab's 3 methods with dispersion disagree on the sign, and span 0.51 eV, or 111% of r²SCAN+rVV10's value. RPBE, without dispersion, has the same sign as r²SCAN+rVV10.", "zero_point_term_to_add_eV": {"r²SCAN+rVV10": 0.05}}, {"quantity": "reaction energy before anything leaves", "definition": "The energy of the path's end less that of the reactants apart.", "eV": {"r²SCAN+rVV10": -0.81, "HSE06-D3(BJ)": -0.54, "rev-vdW-DF2": -0.67, "RPBE": -0.98, "ωB97M-V on a cluster": -0.72}, "agreement": "The slab's 3 methods with dispersion agree on the sign, and span 0.27 eV, or 33% of r²SCAN+rVV10's value. RPBE, without dispersion, has the same sign as r²SCAN+rVV10.", "zero_point_term_to_add_eV": {"r²SCAN+rVV10": 0.05}}, {"quantity": "desorption energy of what leaves", "definition": "The energy of the products apart less that of the path's end. It includes the surface's relaxation afterwards, and no barrier to it was searched for.", "eV": {"r²SCAN+rVV10": 0.35, "HSE06-D3(BJ)": 0.59, "rev-vdW-DF2": 0.41, "RPBE": -0.18, "ωB97M-V on a cluster": 0.53}, "agreement": "The slab's 3 methods with dispersion agree on the sign, and span 0.24 eV, or 69% of r²SCAN+rVV10's value. RPBE, without dispersion, has the opposite sign to r²SCAN+rVV10.", "zero_point_term_to_add_eV": {"r²SCAN+rVV10": 0.0}}], "rate_constants": {"about": "log₁₀ of rates in s⁻¹ over one saddle at one site, by harmonic transition-state theory. Each takes its method's energies, and r²SCAN+rVV10's quantum vibrations of the atoms that the zero-point terms cover, with those under 50 cm⁻¹ raised to that. The spread is that of the methods with dispersion. It isn't the whole error, since tunnelling, other paths, anharmonic motion and the other atoms' entropy are left out. None is given where a barrier is too low for the theory, or from a molecule that the method binds by under 3kT. They haven't been checked against measurements, and aren't rates of growth or etching.", "tables": [{"of": "From the gas over the saddle. It's for a free site and an ideal gas at 1 Torr, and holds while adsorbed molecules mostly desorb again. None is given where they would mostly fill the site.", "rates": [{"celsius": 25, "log10_per_second": {"r²SCAN+rVV10": -32.0, "HSE06-D3(BJ)": -34.2, "rev-vdW-DF2": -29.0, "RPBE": -36.6, "ωB97M-V on a cluster": -37.4}, "spread_in_decades": 8.4}, {"celsius": 250, "log10_per_second": {"r²SCAN+rVV10": -17.1, "HSE06-D3(BJ)": -18.3, "rev-vdW-DF2": -15.4, "RPBE": -19.7, "ωB97M-V on a cluster": -20.1}, "spread_in_decades": 4.7}, {"celsius": 600, "log10_per_second": {"r²SCAN+rVV10": -9.0, "HSE06-D3(BJ)": -9.7, "rev-vdW-DF2": -8.0, "RPBE": -10.5, "ωB97M-V on a cluster": -10.8}, "spread_in_decades": 2.8}]}, {"of": "From the path's start over the saddle. The molecule can desorb instead, so this doesn't rank gases by how readily they react.", "rates": [{"celsius": 25, "log10_per_second": {"r²SCAN+rVV10": -26.4, "HSE06-D3(BJ)": -29.3, "rev-vdW-DF2": -23.7, "RPBE": null, "ωB97M-V on a cluster": -31.8}, "spread_in_decades": 8.1}, {"celsius": 250, "log10_per_second": {"r²SCAN+rVV10": -10.2, "HSE06-D3(BJ)": -11.8, "rev-vdW-DF2": -8.6, "RPBE": null, "ωB97M-V on a cluster": -13.2}, "spread_in_decades": 4.6}, {"celsius": 600, "log10_per_second": {"r²SCAN+rVV10": null, "HSE06-D3(BJ)": -2.5, "rev-vdW-DF2": null, "RPBE": null, "ωB97M-V on a cluster": null}}]}, {"of": "Backwards from the path's end over the saddle. The molecule can desorb instead, so this doesn't rank gases by how readily they react.", "rates": [{"celsius": 25, "log10_per_second": {"r²SCAN+rVV10": -34.5, "HSE06-D3(BJ)": -32.1, "rev-vdW-DF2": -29.2, "RPBE": null, "ωB97M-V on a cluster": -38.4}, "spread_in_decades": 9.2}, {"celsius": 250, "log10_per_second": {"r²SCAN+rVV10": -14.0, "HSE06-D3(BJ)": -12.6, "rev-vdW-DF2": -10.9, "RPBE": null, "ωB97M-V on a cluster": -16.2}, "spread_in_decades": 5.3}, {"celsius": 600, "log10_per_second": {"r²SCAN+rVV10": -3.0, "HSE06-D3(BJ)": -2.2, "rev-vdW-DF2": -1.2, "RPBE": null, "ωB97M-V on a cluster": -4.3}, "spread_in_decades": 3.1}]}]}, "notes": ["A separate search over sites and conformers found no product of this equation alone that lies more than 0.05 eV below this path's."], "states": {"about": "All of these are r²SCAN+rVV10's, unless a key names another method. An atom's number is its place in the cell, and a bonded neighbour is any atom within about 1.3 times the sum of the covalent radii, which at a saddle can be a mere contact. Energies count from the surface before the step, with any arriving gas far away. An imaginary wavenumber is from DFT's curvature along a direction that the optimiser's model gave, so its size is roughly a lower limit. Stiff vibrations are the harmonic ones above 1300 cm⁻¹, of the atoms around the reacting bonds alone. A slab's gap and edges are those of the whole thin slab at its k-points, surface states and underside included, so they aren't the material's own. Those points omit Γ, so they can overstate even the slab's gap, and serve only to compare states. Where a molecule has no bound empty level, its LUMO is a state of its box. The dipole is the whole cell's, and is positive where its positive end is on top. Bader's charges are left out where their basins were doubtful, and on a slab with covalent bonds between like atoms, where their signs can mislead. Hirshfeld's are on another scale, and are usually several times smaller. ", "in_order": [{"state": "the surface before the step", "is": "a minimum", "lengths_Å": {"Si72–Si46": 2.38}, "bonded_neighbours_Å": {"Si46": "Si43 2.36, Si45 2.36, Si37 2.36, Si72 2.38", "Si72": "Si46 2.38, I75 2.46, I74 2.46, I73 2.46"}, "hirshfeld_charges_e": {"Si46": 0.0, "Si72": 0.15}, "gap_eV": {"r²SCAN+rVV10": 1.43, "HSE06-D3(BJ)": 1.85}, "band_edges_from_the_vacuum_eV": {"r²SCAN+rVV10": {"highest_filled": -5.29, "lowest_empty": -3.86}, "HSE06-D3(BJ)": {"highest_filled": -5.55, "lowest_empty": -3.69}}, "dipole_e_Å": -0.14}, {"state": "the arriving gas", "is": "a molecule of HCl", "lengths_Å": {"Cl76–H77": 1.28}, "stiff_vibrations_per_cm": [2979], "bonded_neighbours_Å": {"Cl76": "H77 1.28", "H77": "Cl76 1.28"}, "hirshfeld_charges_e": {"Cl76": -0.11, "H77": 0.11}, "homo_lumo_gap_eV": {"r²SCAN+rVV10": 7.79, "HSE06-D3(BJ)": 8.3}}, {"state": "the path's start", "is": "a minimum", "energy_eV": -0.23, "lengths_Å": {"Si72–Cl76": 4.91, "Si46–H77": 5.09, "Cl76–H77": 1.29, "Si72–Si46": 2.38}, "stiff_vibrations_per_cm": [2787], "bonded_neighbours_Å": {"Si46": "Si43 2.36, Si37 2.36, Si45 2.37, Si72 2.38", "Si72": "Si46 2.38, I73 2.46, I74 2.46, I75 2.48", "Cl76": "H77 1.29", "H77": "Cl76 1.29"}, "hirshfeld_charges_e": {"Si46": 0.0, "Si72": 0.15, "Cl76": -0.1, "H77": 0.06}, "gap_eV": {"r²SCAN+rVV10": 1.43, "HSE06-D3(BJ)": 1.85}, "dipole_e_Å": -0.19}, {"state": "the saddle", "is": "a saddle", "energy_eV": 2.1, "lengths_Å": {"Si72–Cl76": 2.67, "Si46–H77": 1.85, "Cl76–H77": 1.76, "Si72–Si46": 2.9}, "angles_deg": {"H77–Cl76–Si72": 40, "Si46–Si72–Cl76": 78, "Cl76–H77–Si46": 154, "Si72–Si46–H77": 35}, "imaginary_wavenumber_per_cm": 873, "bonded_neighbours_Å": {"Si46": "H77 1.85, Si37 2.37, Si43 2.37, Si45 2.38, Si72 2.90", "Si72": "H77 1.75, I74 2.45, I75 2.45, I73 2.50, Cl76 2.67, Si46 2.90", "Cl76": "Si72 2.67", "H77": "Si72 1.75, Si46 1.85"}, "hirshfeld_charges_e": {"Si46": 0.06, "Si72": 0.2, "Cl76": -0.16, "H77": -0.02}, "gap_eV": {"r²SCAN+rVV10": 1.13, "HSE06-D3(BJ)": 1.55}, "dipole_e_Å": -0.28}, {"state": "the path's end", "is": "a minimum", "energy_eV": -0.81, "lengths_Å": {"Si72–Cl76": 2.04, "Si46–H77": 1.49, "Cl76–H77": 3.12, "Si72–Si46": 4.79}, "stiff_vibrations_per_cm": [2177], "bonded_neighbours_Å": {"Si46": "H77 1.49, Si37 2.34, Si45 2.34, Si43 2.35", "Si72": "Cl76 2.04, I74 2.43, I75 2.43, I73 2.43", "Cl76": "Si72 2.04", "H77": "Si46 1.49"}, "hirshfeld_charges_e": {"Si46": 0.05, "Si72": 0.22, "Cl76": -0.07, "H77": -0.09}, "gap_eV": {"r²SCAN+rVV10": 1.43, "HSE06-D3(BJ)": 1.85}, "dipole_e_Å": 0.06}, {"state": "the surface after the step", "is": "a minimum", "lengths_Å": {"Si46–H77": 1.49}, "stiff_vibrations_per_cm": [2146], "bonded_neighbours_Å": {"Si46": "H77 1.49, Si37 2.34, Si45 2.35, Si43 2.35", "H77": "Si46 1.49"}, "hirshfeld_charges_e": {"Si46": 0.06, "H77": -0.07}, "gap_eV": {"r²SCAN+rVV10": 1.43, "HSE06-D3(BJ)": 1.85}, "band_edges_from_the_vacuum_eV": {"r²SCAN+rVV10": {"highest_filled": -5.05, "lowest_empty": -3.62}, "HSE06-D3(BJ)": {"highest_filled": -5.27, "lowest_empty": -3.42}}, "dipole_e_Å": 0.0}, {"state": "the leaving gas", "is": "a molecule of SiI₃Cl", "lengths_Å": {"Si72–Cl76": 2.04}, "bonded_neighbours_Å": {"Si72": "Cl76 2.04, I73 2.43, I74 2.43, I75 2.43", "Cl76": "Si72 2.04"}, "hirshfeld_charges_e": {"Si72": 0.21, "Cl76": -0.09}, "homo_lumo_gap_eV": {"r²SCAN+rVV10": 3.94, "HSE06-D3(BJ)": 4.58}}]}, "structures": {"about": "Positions in Å of the reacting groups and the atoms that hold them, with the vacuum along +z. The minima and saddles are r²SCAN+rVV10's. The slab is periodic in its plane, so two bonded atoms may be printed a cell apart.", "the path's start": "Si37 5.77 5.56 13.82; Si43 1.91 5.56 13.82; Si45 3.84 2.21 13.83; Si46 3.84 4.44 14.61; Si72 3.82 4.47 16.99; I73 3.86 6.73 17.97; I74 1.87 3.35 17.97; I75 5.79 3.32 17.98; Cl76 3.99 -0.27 18.26; H77 4.43 0.95 18.26", "the saddle": "Si37 5.79 5.55 13.86; Si43 1.90 5.55 13.86; Si45 3.84 2.19 13.87; Si46 3.84 4.45 14.65; Si72 3.85 4.69 17.53; I73 3.86 7.19 17.64; I74 1.71 4.30 18.67; I75 5.99 4.27 18.65; Cl76 3.83 2.04 17.21; H77 3.84 3.51 16.24", "the path's end": "Si37 5.77 5.55 13.76; Si43 1.93 5.55 13.77; Si45 3.85 2.22 13.76; Si46 3.85 4.44 14.52; Si72 3.70 4.27 19.31; I73 3.87 6.61 18.64; I74 3.40 4.10 21.71; I75 5.70 3.07 18.63; Cl76 2.09 3.44 18.38; H77 3.86 4.43 16.01"}, "notes_on_the_results": {"doubts": ["Another proposed path, which might be lower, came to nothing in DFT. It reacted in another way first."]}, "run_times": ["relaxations with the learned potential PET-MAD and D3(BJ) (75 atoms): 30 s on 8 vCPUs (AMD EPYC).", "search for the step's paths with the learned potential PET-MAD and D3(BJ) (77 atoms): 707 s on 16 vCPUs (AMD EPYC).", "starts for a second search with the learned potential PET-MAD and D3(BJ) (77 atoms): 155 s on 8 vCPUs (AMD EPYC).", "searches for saddles and their ends with a learned potential, and not DFT (77 atoms): 57 s on one shared H100.", "single points on a second search's paths with the learned potential PET-MAD and D3(BJ) (77 atoms): 155 s on 4 vCPUs (AMD EPYC).", "search for the lowest product with the learned potential PET-MAD and D3(BJ) (77 atoms): 123 s on 16 vCPUs (AMD EPYC).", "first guesses at the step's saddles with the learned potential PET-MAD and D3(BJ) (77 atoms): 201 s on 16 vCPUs (AMD EPYC).", "relaxations with a learned potential, and not DFT (72 atoms): 14 s on one shared H100.", "checks of the proposed structures with the learned potential PET-MAD and D3(BJ) (77 atoms): 32 s on 8 vCPUs (Intel Xeon).", "single points of a molecule or a capped cluster in HSE06-D3(BJ), ωB97M-V, r²SCAN+rVV10, in a triple-zeta basis, in PySCF, 4 runs (17 to 19 atoms): 228 to 299 s each on 16 vCPUs (AMD EPYC, Intel Xeon).", "single points of a molecule or a capped cluster in HSE06-D3(BJ), ωB97M-V, r²SCAN+rVV10, in a triple-zeta basis, in PySCF, 3 runs (2 to 14 atoms): 6 to 74 s each on 8 vCPUs (AMD EPYC)."]}